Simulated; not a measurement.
{"film": "amorphous In–Ga–Zn oxide (In:Ga:Zn = 4:2:3)", "defect": "one H in an oxygen vacancy", "method": "Plane-wave PAW DFT in VASP 6.6.1, with the potentials In_d, Ga_d_GW, Zn, O and H, at 450 eV, in a periodic amorphous cell of about 72 metal atoms, made self-consistent at the one k-point (¼, ¼, ¼). Each run begins with a rough one in PBEsol, which in a charged cell gives a BRMIX warning, as it starts from neutral atoms. Every run is a single point at a structure that r²SCAN relaxed in our DFT code, in a cell that a learned potential had quenched. A defect's structure is a minimum from a search about one site. It needn't be the lowest there, nor its charge the stable one. The cell has one defect for about 100 O, and a uniform background cancels any charge. Its O are matched to the perfect film's by the least movement, which also names any vacant site, and a distance from the defect is from the nearest of that site and its H. r²SCAN and LAK are meta-GGAs, and HSE06 is a screened hybrid. A shift is a core electron's binding energy, as XPS sees it, less its element's mean in the perfect cell. An initial-state shift has no hole, and is that of the depth of r²SCAN's 1s level, for the metals too. A shift with the hole comes from the cost in total energy of taking an electron from one atom's O 1s, In 3d, Ga 2p or Zn 2p shell and out of the cell, while the valence electrons relax, without spin, and the atoms and the other core electrons are held. That cost less the 1s level's depth is set against its mean over eight O, or two atoms of that metal, drawn at random from the perfect cell, and the difference is added to the initial-state shift. A defect's cell is aligned with the perfect one on the levels of the half of the atoms that lie furthest from the defect. The atoms described are any hydroxyl's O, the nearest metal to any H on metal and, where electrons are trapped, the nearby metal or pair of metals whose spheres gain most s electrons in r²SCAN. Beside an H, those must also match the metals that hold the electrons in our DFT code. If that leaves no O or no metal, the most changed one is added, which is that within 4 Å whose 1s level the defect moves most, up or down. In, Ga and Zn count as bonded to O within 2.65, 2.35 and 2.5 Å, and to H within 2.45, 2.2 and 2.25, and H to O within 1.3.", "film's_making": "The film is modelled by 6 cubic, periodic and stoichiometric cells of 168 atoms, with no surface and no hydrogen of their own. A learned potential cooled each from a melt, at 10 K/ps from 1,900 to 700 K, at no pressure. 2 more of this film's cells were dropped for beginning to crystallise. r²SCAN relaxed the cells to zero pressure, though a cube keeps a shear stress of about 1 GPa, and aged them: it put a vacancy (neutral, and +2) or a proton at each O, or a hydride beside each metal atom, relaxed, undid that and relaxed again, and kept any form that was over 0.04 eV lower with no O–O or metal–metal bond. A wider search can still find lower ones. A sputtered or ALD film isn't made so, and its structure may differ.", "known_errors": "An initial-state shift can have the wrong sign beside a defect: in our first 450 or so defects, r²SCAN's hole added 0.4 to 1.0 eV at a hydroxyl, and took 0.3 to 1.0 eV from a metal with trapped electrons, 0.2 ± 0.1 from a hydride's metal and 0.1 ± 0.2 from an O beside a vacancy. Beside a charged defect that was alone, with no free carriers, the shifts would be roughly 0.2 eV higher for each positive charge and lower for each negative one, which can be 100% of them, and that isn't added. The few drawn atoms leave the zero of the shifts with a hole unsure by about 0.04 eV, or 8% of a shift of 0.5 eV. In five defects' cells, a cutoff of 600 eV or four k-points moved r²SCAN's shifts by at most 0.01 eV, or 2% of their mean size. Between gases, such shifts were within about 5% of those of PySCF with all electrons, though each metal had only two or three gases. No larger cell was tried, and no second code has repeated a film.", "lab_check": "Against hydroxyls' measured O 1s shifts in eight crystalline hydroxides and oxyhydroxides, r²SCAN's were 14% (0.16 eV) off on average, mostly too small, which passes our bar of 25%. LAK's and HSE06's were 12% off. In amorphous InGaZnO₄, ZnGa₂O₄ and ZnAl₂O₄, seven separations of O 1s from a metal's line, less the same in that metal's own oxide, were 92% (0.23 eV) off in r²SCAN, which misses that bar, though the sources themselves scatter by 0.1 to 0.3 eV. The shifts of metal–metal bonds in GaSe and InSe had the right sign and were 33% too small, but are too few for a test. No shift at a vacancy or a hydride was checked.", "series": "XPS shifts: single H atoms in oxygen vacancies in amorphous In–Ga–Zn oxide (In:Ga:Zn = 4:2:3)", "cell": {"name": "cell 6, site 152, from a later search", "atoms_with_no_defect": "In32 Ga16 Zn24 O96", "side_Å": 13.03, "film's_density_g/cm³": 6.04}, "charge": "−1", "hydrogen_is": "H on metal", "metals_about_the_vacant_site_in_the_perfect_film": "InGaZn2", "atoms_within_4_Å_of_the_defect_or_described_below,_by_their_numbers_in_this_cell,_xyz_in_Å": "the vacant site: 1.59 0.17 -1.49; H 167: 0.00 0.00 0.00; Zn 59: 0.28 0.79 -1.47; Ga 45: 1.80 -0.73 -2.66; Zn 56: 1.37 -1.20 -0.04; In 26: 3.08 1.78 -0.40; O 77: 2.07 0.85 1.21; O 140: 1.03 2.53 -0.68; In 1: 0.42 2.02 1.54; O 139: -2.43 -0.77 0.36; O 126: 0.44 -2.30 1.25; O 153: 1.02 -2.46 -1.73; O 88: 3.37 -1.35 0.12; O 72: -1.49 2.31 0.73; O 141: -1.31 0.44 -2.53; O 146: 3.48 -1.33 -3.08; O 110: 3.91 1.87 -2.26; Ga 34: -2.78 1.01 0.70; In 12: -1.47 -2.61 0.57; O 122: 0.66 -1.06 -4.15; In 0: -2.87 -0.59 -1.69; Zn 70: 4.52 -1.56 -1.43; O 109: -2.03 -2.61 -1.69; O 104: -0.33 1.39 3.43; O 98: 0.20 2.12 -4.44; In 8: -0.48 -2.72 -3.30; In 28: -0.88 0.37 -4.62; O 158: 4.80 1.03 0.72", "about_this_form": ["A wider search in r²SCAN has since found a lower form at this site and charge.", "In r²SCAN this form's highest filled level lies over the conduction edge or within 0.3 eV of it, so in a larger cell the band may take its electrons.", "Its H is bonded as at charge +1, and metals nearby trap the two further electrons. Except in Ga-rich films with no In, such forms nearly always lie over their site's form at +1 in HSE06, even with the Fermi level at the conduction edge."], "atoms": [{"line": "O 1s of atom 98", "is": "the most changed O within 4 Å", "neighbours_(and_how_many_O_each_metal_has)": "In at 2.04 Å (5 O), In at 2.07 Å (5 O), In at 2.13 Å (5 O)", "from_the_defect_Å": 3.8, "in_the_perfect_film": "In at 2.09 Å (5 O), In at 2.15 Å (5 O), In at 2.21 Å (5 O), Zn at 2.35 Å (4 O)", "moved_from_there_Å": 0.27, "initial-state_shift_in_r²SCAN_eV": -0.16, "of_which_the_change_from_the_perfect_film_eV": -0.49, "shift_with_the_hole_eV": {"r²SCAN": -0.28, "LAK": -0.28, "HSE06": -0.26}}, {"line": "Zn 2p of atom 59", "is": "a metal with a share of the trapped electrons", "neighbours": "O at 1.94 and 2.05 Å; H at 1.69 Å; nearest metal Ga at 2.46 Å", "from_the_defect_Å": 1.45, "in_the_perfect_film": "O at 1.87, 1.96, 1.97 and 2.35 Å; nearest metal In at 3.12 Å", "moved_from_there_Å": 0.79, "s_electrons_gained_in_r²SCAN": 0.06, "initial-state_shift_in_r²SCAN_eV": 0.91, "of_which_the_change_from_the_perfect_film_eV": 0.39, "shift_with_the_hole_eV": {"r²SCAN": 0.14, "LAK": 0.07, "HSE06": 0.1}}, {"line": "Ga 2p of atom 45", "is": "a metal with a share of the trapped electrons", "neighbours": "O at 1.84, 1.91 and 2.11 Å; nearest metal Zn at 2.46 Å", "from_the_defect_Å": 1.49, "in_the_perfect_film": "O at 1.79, 1.82, 1.84 and 1.89 Å; nearest metal Zn at 2.81 Å", "moved_from_there_Å": 0.43, "s_electrons_gained_in_r²SCAN": 0.15, "initial-state_shift_in_r²SCAN_eV": -0.08, "of_which_the_change_from_the_perfect_film_eV": -0.03, "shift_with_the_hole_eV": {"r²SCAN": -0.58, "LAK": -0.58, "HSE06": -0.64}}], "other_atoms_within_4_Å": {"columns": "the atom (and its neighbours), its distance from the defect in Å, its initial-state shift in r²SCAN, and the change in that from the perfect film, in eV", "rows": ["Zn 56 (3 O and 1 H, was 5 O) 1.82 0.27 0.41", "In 26 (5 O, was 6 O) 2.45 0.07 0.15", "O 77 (In3, was In3Zn) 2.54 -0.20 -0.23", "O 140 (In3Zn) 2.56 0.42 -0.09", "In 1 (5 O) 2.58 0.04 -0.08", "O 139 (In2Ga) 2.58 -0.16 0.04", "O 126 (In2Zn) 2.65 -0.39 -0.11", "O 153 (InGa2Zn) 2.70 -0.21 -0.22", "O 88 (InZn3) 2.84 -0.29 0.12", "O 72 (InGa2) 2.84 0.38 0.05", "O 141 (In2Zn) 2.88 -0.38 -0.03", "O 146 (InGaZn) 2.89 0.01 -0.25", "O 110 (In2Zn) 2.97 -0.10 0.22", "Ga 34 (4 O) 3.04 0.30 0.13", "In 12 (5 O) 3.05 0.07 -0.06", "O 122 (In2GaZn) 3.08 0.00 -0.19", "In 0 (5 O) 3.38 -0.10 0.11", "Zn 70 (4 O) 3.40 -0.21 0.03", "O 109 (In3Zn) 3.71 0.13 -0.20", "O 104 (InGaZn) 3.72 0.29 -0.01", "In 8 (5 O) 3.99 -0.32 -0.20", "In 28 (5 O) 3.99 0.00 -0.18", "O 158 (In4) 3.99 -0.46 0.00"]}, "initial-state_shifts_in_r²SCAN_of_the_cell's_95_O": {"mean_change_from_the_perfect_film_of_the_15_within_4_Å_eV": -0.09, "greatest_eV": {"here": 0.69, "at_the_same_sites_in_the_perfect_film": 0.78}, "number_over_+0.8_eV": {"here": 0, "at_the_same_sites_in_the_perfect_film": 0}}, "rough_addition_to_the_shifts_beside_the_defect_if_it_were_alone,_with_no_background_or_free_carriers,_as_a_point_charge_in_the_film's_calculated_static_permittivity_eV": -0.2, "mean_seconds_for_one_hole_on_16_vCPUs,_with_the_last_two_starting_from_r²SCAN's_orbitals": {"the start in PBEsol": 352, "r²SCAN": 489, "LAK": 599, "HSE06": 3294}, "run_times": ["r²SCAN ground state, with core levels and field gradients, in VASP, 2 runs (168 atoms): 496 to 617 s each on 16 vCPUs (AMD EPYC, Intel Xeon).", "single points with a core hole in r²SCAN, then LAK, then HSE06, in VASP, 3 runs (168 atoms): 4,368 to 4,975 s each on 16 vCPUs (AMD EPYC, Intel Xeon).", "LAK ground state, with core levels and field gradients, in VASP (168 atoms): 833 s on 16 vCPUs (Intel Xeon).", "HSE06 ground state, with core levels and field gradients, in VASP (168 atoms): 2,610 s on 16 vCPUs (Intel Xeon)."]}